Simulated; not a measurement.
{"formula": "Sr3Al2Ge2", "space_group": "Immm", "property": "Seebeck coefficient against doping and temperature", "of": {"carriers": "holes"}, "method": {"name": "Boltzmann equation at a constant relaxation time, on r²SCAN's bands with spin–orbit coupling", "program": "The DFT code and BoltzTraP2 26.3.1", "known_error": "In our tests on six undoped semimetals at 300 K, it had the wrong sign in four, and missed the measured coefficients by 9 to 177 μV/K. In later tests with the DFT code on ScAs and WSi₂, whose bands overlap by over 1 eV, it had the right signs, and missed their small coefficients by up to 7 μV/K. Our only test on a doped crystal whose bands overlap by over 0.1 eV in r²SCAN was Cu₃SbSe₄, which is really a semiconductor, and there it missed measured coefficients by up to 340 μV/K. Our checks add no k-points between the lines that a note describes, so a value can occasionally be off by several times what they show, above all where many bands cross near an edge, as in a supercell."}, "notes": ["Each mass is that of one parabolic band with as many holes and the same conductivity or Seebeck coefficient. Those are of the holes alone, and count the undoped crystal's own among them. The Seebeck mass is null where no such band was found.", "The values without an axis are for grains of all orientations side by side.", "While one sign of carrier conducts, the coefficient depends on how the relaxation time changes with energy, and not on its length. The second set of values has scattering in proportion to the density of states, which in doped crystals missed measurements by more, nearly always falling short, and sometimes had the wrong sign. Among undoped semimetals it had the measured sign in CoSi, NbP, NbAs, TaAs and ScAs, but on r²SCAN's bands not in Fe₂VAl.", "Doping only moves the Fermi level in the static crystal's bands, which is crude at 10²¹ per cm³. Phonon drag and polarons are left out, and whether the crystal can be so doped or so heated isn't calculated."], "caution": "Some of these results are doubtful; see the notes after them.", "structure": {"cell": {"a": 4.234, "b": 4.87, "c": 19.234}, "sites": [["Sr", "2a", 0, 0, 0], ["Sr", "4j", 0.5, 0, 0.1844], ["Al", "4i", 0, 0, 0.4336], ["Ge", "4j", 0.5, 0, 0.3595]], "relaxed_in": "r²SCAN", "starting_structure": "a calculated one from the Materials Project"}, "values": {"net_doping_per_cm3": [1e+18, 1e+19, 1e+20, 1e+21], "seebeck_coefficient_microvolt_per_K": {"300 K": [-2, -2, -2, -6], "600 K": [-5, -5, -5, -10], "900 K": [-8, -8, -9, -13]}, "seebeck_coefficient_with_scattering_by_density_of_states_microvolt_per_K": {"300 K": [-15, -15, -15, 4], "600 K": [-12, -12, -12, 2], "900 K": [-7, -7, -7, -2]}, "seebeck_coefficient_by_axis_microvolt_per_K": {"a": {"300 K": [-9, -9, -10, -16], "600 K": [-17, -17, -18, -24], "900 K": [-24, -24, -25, -30]}, "b": {"300 K": [7, 7, 7, 4], "600 K": [12, 12, 12, 6], "900 K": [14, 14, 13, 6]}, "c": {"300 K": [-8, -9, -9, -22], "600 K": [-21, -21, -22, -33], "900 K": [-39, -39, -39, -38]}}, "conductivity_over_relaxation_time_1e18_per_ohm_m_s": {"300 K": [110, 110, 110, 100], "600 K": [110, 110, 110, 100], "900 K": [110, 110, 110, 100]}, "conductivity_over_relaxation_time_by_axis_1e18_per_ohm_m_s": {"a": {"300 K": [180, 180, 180, 150], "600 K": [180, 180, 170, 150], "900 K": [170, 170, 170, 150]}, "b": {"300 K": [140, 140, 140, 160], "600 K": [140, 140, 140, 150], "900 K": [140, 140, 140, 150]}, "c": {"300 K": [11, 11, 10, 8.8], "600 K": [10, 10, 10, 8.5], "900 K": [10, 10, 10, 8.6]}}, "undoped_seebeck_coefficient_microvolt_per_K": {"300 K": -2, "600 K": -5, "900 K": -8}, "undoped_seebeck_coefficient_with_scattering_by_density_of_states_microvolt_per_K": {"300 K": -15, "600 K": -12, "900 K": -7}, "undoped_seebeck_coefficient_by_axis_microvolt_per_K": {"a": {"300 K": -9, "600 K": -17, "900 K": -24}, "b": {"300 K": 7, "600 K": 12, "900 K": 14}, "c": {"300 K": -8, "600 K": -21, "900 K": -39}}, "undoped_conductivity_over_relaxation_time_1e18_per_ohm_m_s": {"300 K": 110, "600 K": 110, "900 K": 110}, "undoped_conductivity_over_relaxation_time_by_axis_1e18_per_ohm_m_s": {"a": {"300 K": 180, "600 K": 180, "900 K": 170}, "b": {"300 K": 140, "600 K": 140, "900 K": 140}, "c": {"300 K": 11, "600 K": 10, "900 K": 10}}, "undoped_carriers_of_each_sign_per_cm3": {"300 K": 2.1e+21, "600 K": 2.1e+21, "900 K": 2.1e+21}, "fermi_level_below_the_valence_band_top_eV": {"300 K": [0.79, 0.79, 0.8, 0.89], "600 K": [0.79, 0.79, 0.8, 0.89], "900 K": [0.78, 0.79, 0.79, 0.89]}, "conductivity_mass_in_electron_masses": {"300 K": [0.98, 0.98, 0.99, 1.1], "600 K": [0.98, 0.98, 1.0, 1.1], "900 K": [0.99, 0.99, 1.0, 1.1]}, "seebeck_mass_in_electron_masses": {"300 K": [null, null, null, null], "600 K": [0.18, 0.18, 0.18, 0.15], "900 K": [0.17, 0.17, 0.17, 0.14]}, "overlap_of_these_bands_eV": 1.45}, "ground_state": {"method": "r²SCAN", "program": "dft", "energy_above_hull_meV_per_atom": 0, "magnetic_order": "none"}, "notes_on_the_results": {"notes": ["The undoped crystal's own electrons and holes change the coefficient by 10 μV/K or more up to 10²¹ per cm³ at 300 K, up to 10²¹ at 600 K and up to 10²¹ at 900 K, and the second set's often at heavier doping and lower temperature too. Those values, of which some even have their sign reversed, hang on the overlap, and on giving electrons and holes the same relaxation time. r²SCAN can close a real gap. HSE06 gives these bands no gap.", "The bands have an overlap of 1.45 eV, against an overlap of 1.34 eV without spin–orbit coupling. A narrow gap or an overlap can change much with the method, and these results with it.", "Within 0.3 eV of their top, the valence bands have maxima at a point near k = (0.19, 0, 0) (2 valleys). Here k is in the reciprocal axes of the conventional cell. Valleys with a barrier of under 15 meV between them count as one. Where two bands cross, the interpolation can make the crossing look like a valley.", "The sums count the calculated bands' states within 1.2 eV of the band edges, with BoltzTraP2's limit on the Fermi function's argument (fd._FD_XMAX) set to 60. For the second set, our script finds the mean squared velocity at each energy in bins of 0.005 meV, on up to eight randomly shifted k-meshes.", "BoltzTraP2 interpolated the bands from 2,093 k-points that symmetry leaves distinct, and misses further points in and around the overlap by about 1 meV. The crystal's lattice planes lie up to 9.6 Å apart, so each k-point near a band edge was put on a line of 16 across the zone, at right angles to those planes. As a check, the sums were repeated with lines of half as many, and with a Fourier series that is smoother from one line to the next, and on a coarser mesh of the interpolated bands, each time with other random shifts. That changes the given tables of Seebeck coefficients and conductivities by 1% or less, with a coefficient's size taken as at least 86 μV/K and at most 500.", "If the real crystal has a gap, even HSE06 may leave it too narrow or closed, since the structure was relaxed without one, which can move the bonds that set it.", "The undoped values hang on the overlap, and the coefficient above all on the assumption that electrons and holes have the same relaxation time.", "No doping that was calculated gives the coefficient the carriers' own sign, so they have no power factor."]}, "run_times": {"this_property": ["r²SCAN+SOC single point with band energies, 4 runs (7 atoms, 320 k-points): from 17 s (bands at 48 k-points) to 43 s (bands at 269 k-points) on 16 vCPUs (AMD EPYC), summing to 2.2 min.", "r²SCAN+SOC single point with band energies, 6 runs (7 atoms, 320 k-points): from 1.9 min (bands at 219 k-points) to 5.6 min (bands at 218 k-points) on 4 vCPUs (Intel Xeon), summing to 20 min.", "BoltzTraP2, band interpolation and Boltzmann transport, 2 runs (7 atoms, 11 bands, 2,093 irreducible k-points): 2.1 to 2.6 min each on 16 vCPUs.", "BoltzTraP2, band interpolation and Boltzmann transport, 2 runs (7 atoms, 11 bands): 84 s (2,093 irreducible k-points) and 2.2 min (1,662 irreducible k-points) on 4 vCPUs (AMD EPYC).", "BoltzTraP2, band interpolation and search for valleys (7 atoms, 11 bands, 789 irreducible k-points): 28 s on 4 vCPUs (Intel Xeon).", "Together these used 3.4 vCPU-hours."]}}